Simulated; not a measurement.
{"series": "cyclo[CCCHCHCHCH]* → cyclo[CCCCHCHCH]* + H* on tetragonal WSi₂(112)", "what_changes": "the layer that covers the face", "about": "These values are gathered from the members' own records, and the series may have further members that aren't given here. A pair of members is compared in the methods that have both. The methods disagree on it if two put it in opposite orders, each by more than any stated margin, and it's otherwise too close to tell if one is within that margin. Signs are counted likewise. A percentage is null where the mean size is within the margin. Agreement between methods doesn't show that they're right.", "quantities": [{"quantity": "the top above the reactants, in eV", "methods_and_checks": ["Plane-wave PAW DFT. rev-vdW-DF2 made the structures and vibrations, from starts that learned potentials proposed, and r²SCAN+rVV10, optB88-vdW and RPBE are single points on those structures. optB88-vdW is close kin to rev-vdW-DF2, so their agreement shows little. RPBE has no dispersion, so it binds large fragments too weakly, to the slab and to each other. A star marks what is adsorbed. Energies are electronic, with no zero-point energy unless they say so. PET-MAD ran with D3 dispersion. A covered cell keeps its whole layer, and no barrier to getting through that is counted. Against 15 barriers of small molecules on Ru, Rh, Ir and NiAl, derived from measurements (three are those of functionals that match molecular beams, one of them RPBE), the mean absolute error was 0.41 eV (46% of the mean size) in rev-vdW-DF2, 0.50 (55%) in r²SCAN+rVV10, 0.35 (39%) in optB88-vdW and 0.16 (18%) in RPBE. On average rev-vdW-DF2 put the 7 from the gas 0.56 eV (77%) too low, the 5 splittings on the surface 0.29 eV (31%) too low and the 3 recombinations 0.28 eV (22%) too high. In rev-vdW-DF2, 29 differences between them of over 0.2 eV (0.87 on average) were 58% off, and 86% had the right sign. So rev-vdW-DF2 missed our pass mark (0.2 eV and 25%, with differences under 50% off and 85% right in sign). RPBE met it. Trends between faces are barely tested. No measured case had a halogen, a precursor or a large ligand, or was on Mo or a silicide. That check is of clean faces. Among spectators only two values were checked, water's binding among O on Ru and CO's barrier to burning among O on Rh (with 0.44 of a layer, against the measured 0.5), and the mean absolute error was 0.18 eV (20% of the mean size) in rev-vdW-DF2, 0.33 (37%) in r²SCAN+rVV10, 0.18 (21%) in optB88-vdW and 0.27 (30%) in RPBE. These are too few for a pass."], "members": [{"member": "none", "rev-vdW-DF2": 1.38, "r²SCAN+rVV10": 1.46, "optB88-vdW": 1.49, "RPBE": 1.6}, {"member": "Si*, 18 in the cell, or 14.5 a nm²", "note": "Its own record lists doubts.", "rev-vdW-DF2": 2.17, "r²SCAN+rVV10": 2.39, "optB88-vdW": 2.44, "RPBE": 2.51}], "agreement": {"margin": 0.05, "all methods but RPBE": {"on_each_member's_sign": {"agree": 2, "disagree": 0}, "on_each_pair's_order": {"agree": 1, "disagree": 0}}, "all methods": {"on_each_member's_sign": {"agree": 2, "disagree": 0}, "on_each_pair's_order": {"agree": 1, "disagree": 0}}, "r²SCAN+rVV10 against rev-vdW-DF2": {"on_each_member's_sign": {"agree": 2, "disagree": 0}, "on_each_pair's_order": {"agree": 1, "disagree": 0}, "mean_difference": 0.15, "mean_absolute_difference_as_percent_of_the_mean_size": 8.5, "mean_absolute_difference_in_changes_between_members_as_percent_of_their_mean_size": 17.7}, "optB88-vdW against rev-vdW-DF2": {"on_each_member's_sign": {"agree": 2, "disagree": 0}, "on_each_pair's_order": {"agree": 1, "disagree": 0}, "mean_difference": 0.19, "mean_absolute_difference_as_percent_of_the_mean_size": 10.7, "mean_absolute_difference_in_changes_between_members_as_percent_of_their_mean_size": 20.3}, "RPBE against rev-vdW-DF2": {"on_each_member's_sign": {"agree": 2, "disagree": 0}, "on_each_pair's_order": {"agree": 1, "disagree": 0}, "mean_difference": 0.28, "mean_absolute_difference_as_percent_of_the_mean_size": 15.8, "mean_absolute_difference_in_changes_between_members_as_percent_of_their_mean_size": 15.2}}}]}